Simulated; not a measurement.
{"formula": "Y2FeNi3P4", "space_group": "P-4m2", "property": "altermagnetism and spin splitting", "method": {"name": "r²SCAN", "program": "dft", "known_error": "Its classing of a given order agreed with a second analysis for all 137 antiferromagnets in our tests, so it is as sure as the calculated order and structure."}, "notes": ["In the calculated order, spins are opposed in all of the Fe–Fe pairs at 3.97 Å and in none at 5.61 Å. The real crystal's pattern can be another.", "The remaining notes are on the crystal's structure and ground state.", "r²SCAN puts the magnetic metals Cr, Fe and Co too low in energy beside many of their compounds, so one that has been made can seem unstable, most of all where that element is among its competing phases.", "r²SCAN can give a metal moments that are too large, or that the real one lacks, and can choose the wrong order."], "structure": {"cell": {"a": 3.966, "c": 9.088}, "sites": [["Y", "2g", 0, 0.5, 0.2567], ["Fe", "1a", 0, 0, 0], ["Ni", "1b", 0.5, 0.5, 0], ["Ni", "2g", 0, 0.5, 0.6159], ["P", "1c", 0.5, 0.5, 0.5], ["P", "1d", 0, 0, 0.5], ["P", "2g", 0, 0.5, 0.8682]], "relaxed_in": "r²SCAN", "starting_structure": "a calculated one from the Alexandria database"}, "values": {"is_altermagnet": false, "largest_spin_moment_within_a_sphere_μB": 2.12}, "ground_state": {"method": "r²SCAN", "program": "dft", "energy_above_hull_meV_per_atom": 61, "magnetic_order": "antiferromagnetic"}, "notes_on_the_results": {"notes": ["It isn't an altermagnet, since a translation takes one spin's atoms to the other's, which makes the two spins' bands the same at every k-point. None of the orders that were searched is one."]}}